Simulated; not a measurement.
{"formula": "BaMg2P2", "space_group": "P-3m1", "property": "vacancy", "of": {"defect": "Mg vacancy", "charge": 0}, "method": {"name": "r²SCAN+rVV10 supercell, relaxed in a fixed cell", "program": "dft", "known_error": "In 25 pure metals the vacancy's energy was 0.3 eV from the measured one on average and up to 1.1 eV off, and five vacancies other than O's in compounds with a gap were 0.2 to 1.1 eV too low; no alloy or metallic compound was checked, and of magnetic compounds only two oxides, whose O vacancies were 0.3 and 0.9 eV too high."}, "notes": ["It is in a supercell of 60 atoms that repeats every 11.5 Å.", "In the compound the chemical potential of Mg is at most its element's, and wherever it is lower, the vacancy costs less by as much.", "This functional tends to spread holes that may really be localised, with a distortion and a deep level, and no starting structure was made to localise a single one.", "Only the neutral defect was calculated, though in a crystal with a gap a charged one may cost less.", "The remaining notes are on the crystal's structure and ground state.", "The gap in r²SCAN+rVV10 is typically 20 to 30% too narrow, by our tests."], "structure": {"cell": {"a": 4.354, "c": 7.581}, "sites": [["Ba", "1a", 0, 0, 0], ["Mg", "2d", "1/3", "2/3", 0.3772], ["P", "2d", "1/3", "2/3", 0.7231]], "relaxed_in": "r²SCAN+rVV10", "starting_structure": "a calculated one from the Materials Project"}, "values": {"formation_energy_with_its_atom_put_in_its_element_eV": 4.3, "the_same_with_no_atom_moved_eV": 4.56, "element_as": "hcp Mg (space group P6_3/mmc)", "change_of_net_moment_muB": 1.9}, "ground_state": {"method": "r²SCAN+rVV10", "program": "dft", "energy_above_hull_meV_per_atom": 0, "magnetic_order": "none"}, "notes_on_the_results": {"notes": ["Relaxing moves the nearest atoms: 4 P by 0.16 Å outwards; 3 Mg by 0.19 Å inwards.", "The crystal's gap in r²SCAN+rVV10 is 1.45 eV, and the vacancy leaves 2.0 holes in the valence band or near it.", "A learned potential (PET-OMat) gave DFT its first guess, and found no other low minimum by pushing the atoms around this vacancy. Two further starting structures for DFT had a new bond between two of the vacancy's anions. Those gave no clearly lower form. Also relaxed: the same site from a starting structure with bonded anions, 0.63 eV higher (its largest move is P's 0.95 Å and its shortest new contact is P–P at 2.43 Å); the same site from a starting structure with bonded anions, 0.83 eV higher (its largest move is P's 1.01 Å and its shortest new contact is P–P at 2.40 Å)."]}, "run_times": {"this_property": ["The learned potential PET-OMat, relaxations of a supercell with a vacancy (59 atoms, 1 defect position): 31 s on 16 vCPUs (AMD EPYC).", "r²SCAN+rVV10 relaxation in a fixed cell, 5 runs (4 k-points): from 15 s (59 atoms, 4 steps) to 30 s (59 atoms, 8 steps) on 16 vCPUs (AMD EPYC), summing to 1.9 min.", "r²SCAN+rVV10 single point, 8 runs (59 atoms, spin-polarised): from 18 s (4 k-points) to 34 s (3×3×3 k-mesh) on 16 vCPUs, summing to 3.2 min.", "r²SCAN+rVV10 single point, 2 runs (5 atoms): 5 s (48 k-points) and 7 s (324 k-points) on 4 vCPUs (AMD EPYC).", "Together these used 91 vCPU-minutes.", "Its runs, timed or not, include those on the perfect crystal, but not any shared ones behind its element's energy."]}}